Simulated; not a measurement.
{"formula": "BeP2", "space_group": "P4_12_12", "property": "surface energy and band edges", "of": {"face": "(1 1 1)", "termination": "BeP2, with 3 P at 0.34 Å beneath it as cut"}, "method": {"name": "r²SCAN on a slab, with HSE06 for the band edges that are marked so", "program": "dft", "known_error": "In our tests on ten faces, ionisation energies were on average 0.4 eV off in HSE06 and 0.8 in r²SCAN, and up to 1.1 and 1.7 too low (MgO), and seven faces' affinities 0.3 and 0.4 eV off on average, and up to 0.9 and 1.2; the surface energy is untested."}, "notes": ["The band edges are the crystal's own, and leave out the face's states in the gap.", "The cut breaks 8.4 Be–P (2.16 to 2.22 Å) and 3.4 P–P (2.22 Å) bonds per nm², for the two new faces together.", "The slab is bare and stoichiometric. A learned potential (PET-OMat) chose its cut and starting positions, from which r²SCAN relaxed it, with its middle held. A reconstruction may have been missed.", "The remaining notes are on the crystal's structure and ground state.", "The gap in r²SCAN is typically 20 to 30% too narrow, by our tests."], "caution": "Some of these results are doubtful; see the notes after them.", "structure": {"cell": {"a": 4.798, "c": 17.114}, "sites": [["Be", "8b", 0.1467, 0.343, 0.303], ["P", "8b", 0.0083, 0.9827, 0.6257], ["P", "8b", 0.1696, 0.6798, 0.0525]], "relaxed_in": "r²SCAN", "starting_structure": "a guess, made by putting other elements into another crystal's structure, and relaxing or resizing it with learned potentials", "slab": {"atoms": 144, "thickness_A": 20.0, "surface_cell": {"a": 6.79, "b": 17.77, "gamma": 79.0}}}, "values": {"surface_energy_J_per_m2": 0.99, "ionisation_energy_eV": 5.85, "electron_affinity_eV": 4.3, "ionisation_energy_hse06_eV": 6.17, "electron_affinity_hse06_eV": 4.08, "gap_at_face_eV": 0.98, "filled_surface_states_above_valence_top_eV": 0.56, "tensile_surface_stress_averaged_over_directions_N_per_m": 0.6, "outer_atoms_move_out_from_slab_middle_A": {"Be": -0.74, "P": {"least": -0.48, "greatest": -0.27}}}, "ground_state": {"method": "r²SCAN", "program": "dft", "energy_above_hull_meV_per_atom": 22, "magnetic_order": "none"}, "notes_on_the_results": {"notes": ["Relaxing forms new Be–P bonds of 2.08 Å in place of severed ones.", "It moves Be atoms by up to 1.3 Å, so the values are of a face that has rearranged, and may no longer end as it was cut.", "Another cut of this face gives 1.1 J/m².", "The remaining notes are on the crystal's structure and ground state.", "The crystal lies 22 meV per atom above another structure of this formula, one from the Materials Project in space group C2/c."]}, "run_times": {"this_property": ["The learned potential PET-OMat, first guess at the structure, which DFT may not use (24 atoms): 14 s on 4 vCPUs (AMD EPYC).", "The learned potential PET-OMat, screening and relaxations of candidate slabs, 4 runs: from 84 s (at most 128 atoms, 1 face) to 7.2 min (at most 128 atoms, 13 faces) on 16 vCPUs (AMD EPYC), summing to 13 min.", "r²SCAN relaxation in a fixed cell, 9 runs (cell with vacuum): from 11 s (24 atoms, 16 k-points, 5 steps) to 3.2 min (120 atoms, 24 k-points, 5 steps) on 16 vCPUs, summing to 13 min.", "r²SCAN single point, 4 runs (24 atoms): from 13 s (9 k-points, cell with vacuum) to 67 s (110 k-points) on 4 vCPUs (Intel Xeon), summing to 2.1 min.", "r²SCAN single point, 11 runs: from 23 s (72 atoms, 10 k-points, cell with vacuum) to 5.0 min (120 atoms, 48 k-points, cell with vacuum) on 16 vCPUs (Intel Xeon), summing to 16 min.", "r²SCAN single point with band energies, 3 runs (cell with vacuum): from 60 s (48 atoms, 25 k-points, bands at 24 k-points) to 4.6 min (144 atoms, 10 k-points, bands at 17 k-points) on 16 vCPUs (Intel Xeon), summing to 9.9 min.", "r²SCAN single point with band energies, 2 runs (24 atoms, bands at 1 k-point): 12 s (18 k-points) and 16 s (36 k-points) on 4 vCPUs (Intel Xeon).", "HSE06 single point with band energies (24 atoms, 36 k-points, bands at 1 k-point): 22 s on 16 vCPUs (Intel Xeon).", "HSE06 single point, 4 runs (cell with vacuum): from 25 s (24 atoms, 9 k-points) to 6.0 min (72 atoms, 10 k-points) on 16 vCPUs (Intel Xeon), summing to 12 min.", "Together these used 17 vCPU-hours.", "These runs were for 4 cuts of its faces together."]}}